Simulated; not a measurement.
{"material": "amorphous Zn₆₆In₂₉Si₅ oxide", "family": "amorphous oxide semiconductors", "design": {"base": "Zn", "second": "Si", "second_percent": 5, "third": "In", "third_percent": 29, "fourth": null, "fourth_percent": 0}, "nominal_atomic_percent": {"In": 13.21, "O": 54.44, "Si": 2.28, "Zn": 30.07}, "method": "One cell of this glass, which learned potentials quenched from the melt and DFT then relaxed. One cell's values scatter about the glass's. Springs kept the hot anions from pairing. So fast a quench leaves more disorder than a real glass has, and the composition may really crystallise or unmix. VASP then calculated the cells in r²SCAN+rVV10 at one k-point, without spin. A cell counts as relaxed if no force is over 0.15 eV/Å. A learned potential proposes how the ions follow a strain or a field, and directions in which it slides are pinned. That can leave one cell's modulus a fifth too high. The moduli are Voigt's averages, an upper bound. Neighbours are counted within 1.32 times the cation's usual distance to its three nearest anions, and their means are over the cations. The mean bond length averages each kind of bond's median. The formation energy is from the elements' crystals and molecules, whose runs had their own cutoff and k-meshes, with no correction. The electrons' responses are plain r²SCAN's. ε∞ is from our DFT code, by perturbation theory on a 3×3×3 mesh, with the cells as VASP had relaxed them. The ions' part of κ is VASP's, with Born charges from a finite field at one k-point. The spectrum is VASP's, of independent electrons on a 3×3×3 mesh, with the empty bands raised by HSE06's shift. Tauc's line is fitted where α is 30,000 to 200,000 per cm, and no gap is given where it ends well below the cells' lowest transitions. The index is at 633 nm, from our DFT code's ε∞, with that spectrum's dispersion.", "check_against_measurements": {"summary": "Against measurements on dense films and bulk glasses of oxides and oxynitrides, this method's mean error, and its root-mean-square error in a change, were: density 1% low and 5% (45 cases); Young's modulus 18% low and 21% (29 cases); index 1% high and 3% (34 cases); dielectric constant κ 3% low and 37% (76 cases); Tauc gap 13% low and 23% (31 cases, and 1 with no value). Over amorphous materials of all sorts, they were 1% high and 2% for 50 bond lengths, and 1% high and 13% for 53 coordination numbers. No formation energy or thermal conductivity was compared. Those cases had ε∞ from VASP's finite field at one k-point, so the index and κ with our DFT code's ε∞ haven't been compared with measurements.", "properties": {"density": {"bar": "met", "least_change_taken_as_resolved": "12%"}, "Young's modulus": {"bar": "missed, with an error in a change of 21% (23% among films), against a bar of 11% and 64% for predicting no change", "least_change_taken_as_resolved": "26%"}, "refractive index": {"bar": "missed, with an error in a change of 4.1% among films, against a bar of 3.5% and 19% for predicting no change", "least_change_taken_as_resolved": "7%"}, "dielectric constant κ": {"bar": "missed, with an error in a change of 37% (45% among films), against a bar of 15% and 90% for predicting no change", "least_change_taken_as_resolved": "57%"}, "mean bond length": {"bar": "missed, with an error in a change of 2.7% among films, against a bar of 2% and 22% for predicting no change", "least_change_taken_as_resolved": "4%"}, "mean coordination number": {"bar": "missed, with an error in a change of 13% (15% among films), against a bar of 10% and 69% for predicting no change", "least_change_taken_as_resolved": "17%"}}}, "atoms_in_the_cell": {"In": 12, "O": 53, "Si": 3, "Zn": 29}, "density_g_per_cm3": 5.782, "youngs_modulus_gpa": 96.166, "mean_coordination": 4.477, "mean_bond_length_angstrom": 2.013, "formation_energy_ev_per_atom": -1.742, "static_dielectric_constant": 12.771, "refractive_index": 2.11, "bulk_modulus_gpa": 101.904, "shear_modulus_gpa": 35.81, "electronic_dielectric_constant": 4.176, "hse06_gap_between_levels_at_gamma_ev": 2.416, "failures": [], "structure_from_the_learned_potential": {"cubic_cell_side_angstrom": 10.687, "positions_angstrom": {"In": [[0.729, 9.048, 2.812], [0.202, 1.865, 2.188], [2.389, 6.822, 4.232], [9.128, 9.237, 6.037], [8.396, 1.766, 0.176], [0.982, 3.739, 4.633], [3.917, 7.073, 1.14], [3.354, 1.552, 4.736], [7.503, 9.231, 8.954], [6.114, 1.952, 2.523], [4.764, 8.637, 6.562], [3.533, 9.383, 9.528]], "O": [[8.806, 5.577, 0.425], [1.979, 7.47, 2.109], [9.517, 10.373, 4.383], [8.927, 7.227, 5.54], [1.743, 10.338, 10.196], [9.876, 2.975, 3.727], [5.598, 5.014, 4.909], [3.605, 6.862, 6.092], [9.523, 8.206, 2.463], [7.207, 2.32, 4.274], [0.367, 4.416, 6.602], [1.871, 2.837, 2.89], [5.469, 8.541, 8.622], [0.744, 7.247, 7.404], [9.447, 1.833, 6.565], [8.798, 0.275, 9.424], [1.077, 2.319, 8.548], [8.67, 3.771, 9.115], [4.297, 0.818, 8.984], [3.149, 4.998, 8.195], [6.054, 5.476, 7.788], [7.385, 3.155, 1.388], [4.265, 9.269, 0.914], [6.076, 8.382, 4.949], [10.628, 10.026, 7.423], [6.796, 10.475, 2.718], [1.495, 0.173, 2.457], [2.983, 4.765, 4.399], [5.58, 5.985, 0.212], [6.083, 1.003, 0.294], [8.095, 4.486, 5.925], [3.494, 1.851, 0.501], [10.544, 8.038, 10.316], [7.352, 8.543, 0.217], [4.407, 0.811, 3.125], [2.8, 5.178, 0.663], [0.221, 5.25, 9.603], [8.188, 7.241, 8.396], [4.508, 6.411, 3.088], [4.62, 0.01, 5.788], [7.687, 5.75, 3.074], [10.137, 3.126, 0.465], [9.41, 0.595, 1.544], [6.67, 2.236, 7.558], [1.408, 8.586, 4.727], [5.219, 3.271, 9.812], [2.936, 7.374, 9.885], [7.494, 9.995, 7.031], [1.521, 1.835, 5.487], [4.433, 2.867, 6.043], [2.973, 9.086, 7.561], [4.769, 3.716, 2.659], [0.402, 5.822, 4.161]], "Si": [[4.846, 1.756, 10.214], [9.658, 4.436, 10.302], [4.471, 4.872, 3.743]], "Zn": [[10.684, 9.877, 9.495], [3.213, 0.103, 1.686], [0.561, 1.233, 7.031], [1.332, 6.683, 0.181], [6.222, 6.794, 9.263], [8.962, 7.565, 0.672], [4.965, 1.331, 7.201], [9.382, 6.635, 3.607], [4.065, 4.885, 9.891], [3.022, 3.568, 1.615], [8.157, 1.04, 7.693], [1.446, 4.143, 8.222], [6.132, 9.739, 1.06], [8.243, 4.053, 3.903], [8.976, 1.504, 4.716], [4.35, 4.975, 6.625], [8.62, 9.961, 2.706], [2.623, 6.917, 7.925], [6.702, 3.844, 8.639], [5.696, 10.16, 4.244], [10.606, 6.221, 6.032], [9.347, 3.655, 7.151], [1.363, 9.019, 6.577], [2.087, 1.434, 9.753], [10.084, 6.969, 8.746], [7.033, 5.072, 1.237], [6.423, 3.257, 5.807], [7.668, 6.175, 6.776], [6.39, 6.746, 4.125]]}}, "structure_relaxed_by_dft": {"cubic_cell_side_angstrom": 10.65, "positions_angstrom": {"In": [[0.709, 9.036, 2.823], [0.221, 1.862, 2.174], [2.391, 6.807, 4.216], [9.078, 9.198, 6.003], [8.374, 1.757, 0.163], [0.978, 3.727, 4.623], [3.895, 7.054, 1.143], [3.32, 1.552, 4.687], [7.473, 9.207, 8.92], [6.101, 1.941, 2.507], [4.756, 8.617, 6.537], [3.512, 9.353, 9.499]], "O": [[8.777, 5.547, 0.432], [1.974, 7.466, 2.113], [9.518, 10.313, 4.345], [8.882, 7.194, 5.51], [1.738, 10.314, 10.177], [9.849, 2.966, 3.699], [5.603, 5.001, 4.895], [3.606, 6.845, 6.067], [9.491, 8.162, 2.453], [7.18, 2.295, 4.264], [0.36, 4.406, 6.573], [1.9, 2.808, 2.912], [5.449, 8.526, 8.601], [0.743, 7.221, 7.373], [9.413, 1.815, 6.524], [8.759, 0.264, 9.382], [1.039, 2.314, 8.533], [8.643, 3.736, 9.102], [4.262, 0.814, 8.957], [3.131, 4.969, 8.162], [6.023, 5.463, 7.766], [7.37, 3.134, 1.377], [4.248, 9.228, 0.915], [6.073, 8.367, 4.929], [10.561, 9.978, 7.406], [6.783, 10.454, 2.7], [1.502, 0.184, 2.477], [2.98, 4.75, 4.392], [5.552, 5.965, 0.223], [6.076, 0.99, 0.274], [8.07, 4.457, 5.914], [3.489, 1.85, 0.513], [10.51, 8.016, 10.284], [7.325, 8.499, 0.213], [4.399, 0.814, 3.101], [2.768, 5.164, 0.67], [0.223, 5.241, 9.561], [8.151, 7.219, 8.365], [4.5, 6.402, 3.082], [4.584, 0.009, 5.759], [7.659, 5.722, 3.052], [10.138, 3.111, 0.477], [9.406, 0.58, 1.513], [6.627, 2.226, 7.548], [1.413, 8.564, 4.719], [5.204, 3.274, 9.791], [2.932, 7.343, 9.845], [7.441, 9.956, 6.985], [1.509, 1.83, 5.486], [4.402, 2.864, 6.012], [2.966, 9.07, 7.536], [4.779, 3.714, 2.639], [0.415, 5.797, 4.132]], "Si": [[4.833, 1.755, 10.177], [9.64, 4.415, 10.277], [4.471, 4.86, 3.734]], "Zn": [[10.637, 9.855, 9.484], [3.201, 0.091, 1.676], [0.555, 1.208, 7.019], [1.318, 6.66, 0.182], [6.205, 6.775, 9.247], [8.93, 7.519, 0.674], [4.917, 1.327, 7.175], [9.355, 6.587, 3.579], [4.039, 4.88, 9.857], [3.019, 3.559, 1.614], [8.112, 1.036, 7.642], [1.421, 4.138, 8.197], [6.11, 9.694, 1.058], [8.213, 4.032, 3.896], [8.954, 1.48, 4.679], [4.329, 4.942, 6.596], [8.588, 9.911, 2.67], [2.619, 6.892, 7.886], [6.682, 3.84, 8.618], [5.681, 10.149, 4.228], [10.56, 6.208, 6.002], [9.318, 3.625, 7.14], [1.356, 9.003, 6.563], [2.072, 1.457, 9.744], [10.047, 6.96, 8.705], [6.989, 5.044, 1.234], [6.399, 3.236, 5.792], [7.625, 6.151, 6.744], [6.387, 6.74, 4.102]]}}, "run_times": ["melt and quench on the learned potential PET-MAD-S 1.6, 6 runs (97 to 103 atoms): 3,738 to 7,495 s each on 4 vCPUs (Intel Xeon).", "r²SCAN response to a field in our DFT code, 4 runs (97 to 103 atoms): 25 to 31 s each on one H100."]}